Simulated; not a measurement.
{"formula": "Rb3TaTe2S2", "space_group": "Fmm2", "property": "effective masses", "method": {"name": "r²SCAN+rVV10 without spin–orbit coupling or phonons, as the bare bands' conductivity masses, averaged over each edge's carriers at 300 K", "program": "The DFT code and BoltzTraP2 26.3.1", "known_error": "In our tests against HSE06 with spin–orbit coupling, r²SCAN's mean masses were 8% off for the electrons of 12 semiconductors and 13% off for the holes of nine, which were mostly too light."}, "notes": ["A carrier's mass is the harmonic mean over directions.", "The distance to the next band is the least at one k-point, among the states within 0.1 eV of the edge.", "Spin–orbit coupling on its heavy atoms can change the masses markedly.", "Coordinates of k are in the reciprocal axes of the conventional cell.", "The remaining notes are on the crystal's structure and ground state.", "The gap in r²SCAN+rVV10 is typically 20 to 30% too narrow, by our tests."], "values": {"electron_mass_mₑ": 1.1, "electron_masses_by_direction_mₑ": {"along b": 0.6, "along a": 1.4, "along c": 2.1}, "electron_density_of_states_mass_mₑ": 1.2, "effective_density_of_conduction_states_at_300_K_per_cm3": 3.3e+19, "conduction_bottom_at": "zone-boundary point k = (0, 0, 1)", "distance_to_the_next_conduction_band_eV": 0.19, "hole_mass_mₑ": 1.1, "hole_masses_by_direction_mₑ": {"along b": 0.62, "along c": 1.0, "along a": 16}, "hole_density_of_states_mass_mₑ": 1.8, "effective_density_of_valence_states_at_300_K_per_cm3": 6e+19, "valence_top_at": "zone-boundary point k = (0, 0, 1)", "distance_to_the_next_valence_band_eV": 0.28}, "structure": {"cell": {"a": 11.121, "b": 12.401, "c": 8.716}, "sites": [["Rb", "4a", 0, 0, 0], ["Rb", "8b", 0.25, 0.25, 0.108], ["Ta", "4a", 0, 0, 0.5262], ["Te", "8c", 0, 0.1777, 0.3562], ["S", "8d", 0.1641, 0, 0.6764]], "relaxed_in": "r²SCAN+rVV10", "starting_structure": "a calculated one from the Open Quantum Materials Database"}, "ground_state": {"method": "r²SCAN+rVV10", "program": "dft", "energy_above_hull_meV_per_atom": 26, "magnetic_order": "none"}, "run_times": {"this_property": ["r²SCAN+rVV10 single point with band energies (8 atoms, 32 k-points, bands at 42 k-points): 24 s on 4 vCPUs (Intel Xeon).", "r²SCAN+rVV10 single point with band energies, 4 runs (8 atoms, 32 k-points): from 13 s (bands at 141 k-points) to 30 s (bands at 320 k-points) on 16 vCPUs (Intel Xeon), summing to 89 s.", "BoltzTraP2, band interpolation and Boltzmann transport (8 atoms, 5 bands, 406 irreducible k-points): 5 s on 4 vCPUs (AMD EPYC).", "Together these used 26 vCPU-minutes."]}}